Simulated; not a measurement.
{"formula": "MnTiVSe4", "space_group": "Cm", "property": "band gap", "method": {"name": "HSE06, without phonons or spin–orbit coupling", "program": "dft", "known_error": "In our tests on 44 magnetic insulators of 3d metals, HSE06 missed the measured gap, mostly an edge of absorption, by 0.7 eV on average, and was usually too wide."}, "notes": ["Whether the gap is direct is judged in the zone of the magnetic cell, which is twice as large as the crystal's primitive cell and folds its bands.", "HSE06 can open a false gap in a magnetic chalcogenide, pnictide or intermetallic compound of V, Cr, Fe, Co or Ni that is really a metal, or make a real gap far too wide: in one of our tests three times the measured one.", "The remaining notes are on the crystal's structure and ground state.", "r²SCAN can choose the wrong magnetic order, or give one to a crystal that really has none."], "caution": "The crystal's structure or ground state is in some doubt; see the notes after the results.", "structure": {"cell": {"a": 13.708, "b": 3.642, "c": 6.355, "beta": 116}, "sites": [["Mn", "2a", 0, 0, 0], ["Ti", "2a", 0.259, 0, 0.294], ["V", "2a", 0.7516, 0, 0.7144], ["Se", "2a", 0.1247, 0, 0.4533], ["Se", "2a", 0.3674, 0, 0.0229], ["Se", "2a", 0.6435, 0, 0.9753], ["Se", "2a", 0.8863, 0, 0.5362]], "relaxed_in": "r²SCAN", "starting_structure": "a calculated one from the Open Quantum Materials Database"}, "values": {"band_gap_eV": 0.88, "gap_type": "indirect", "least_direct_gap_eV": 1.04}, "ground_state": {"method": "r²SCAN", "program": "dft", "energy_above_hull_meV_per_atom": 0, "band_gap_eV": 0.27, "magnetic_order": "antiferromagnetic"}, "notes_on_the_results": {"notes": ["The remaining notes are on the crystal's structure and ground state.", "In its magnetic order, a distortion shifts atoms by up to 0.01 Å, which is averaged out in the structure that is given.", "Calculated moments can open a gap as narrow as this crystal's in one that is really a metal, as r²SCAN's do in TaSe₂, though a real gap may also be wider."]}, "run_times": {"this_property": ["HSE06 single point with band energies (14 atoms, 36 k-points, bands at 8 k-points, spin-polarised): 2.0 min on 16 vCPUs (AMD EPYC).", "PBEsol+U single point (14 atoms, 8 k-points, spin-polarised): 11 s on 4 vCPUs (AMD EPYC).", "HSE06 single point (14 atoms, 36 k-points, spin-polarised): 8.4 min on 16 vCPUs (AMD EPYC).", "Together these used 2.8 vCPU-hours."]}}